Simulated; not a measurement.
{"formula": "(O2)SnF5", "space_group": "C2", "property": "band gap", "method": {"name": "HSE06, without phonons or spin–orbit coupling, but for the values that name the coupling", "program": "dft", "known_error": "We have no test on such magnets, and in our tests on 44 magnetic insulators of 3d metals HSE06 missed the measured gap by 0.7 eV on average."}, "notes": ["The least direct gap is taken within one spin.", "HSE06's band edges were sought on its k-mesh, at points where the ground state's bands lie at or near their edges, and where its own levels pointed to a narrower gap. So a place that symmetry doesn't fix is usually taken from those bands, and is only rough.", "That is with the moments along c, and is only an estimate, since a magnet's band edges may be other states in the two methods.", "Coordinates of k are in the reciprocal axes of the conventional cell.", "The remaining notes are on the crystal's structure and ground state.", "r²SCAN+rVV10 can choose the wrong magnetic order, or give one to a crystal that really has none."], "caution": "The crystal's structure or ground state is in some doubt; see the notes after the results.", "structure": {"cell": {"a": 9.008, "b": 4.094, "c": 6.628, "beta": 117.82}, "sites": [["Sn", "2a", 0, 0, 0], ["O", "2b", 0, 0.5297, 0.5], ["O", "2b", 0, 0.8076, 0.5], ["F", "2a", 0, 0.4984, 0], ["F", "4c", 0.1397, -0.0063, 0.843], ["F", "4c", 0.1917, 0.9956, 0.2969]], "relaxed_in": "r²SCAN+rVV10", "starting_structure": "a calculated one from the Alexandria database"}, "values": {"band_gap_eV": 2.86, "gap_type": "indirect, but nearly direct", "valence_top_at": "zone-boundary point k = (1, 0, 0)", "conduction_bottom_at": "near k = (1, 0.22, 0)", "least_direct_gap_eV": 2.87, "least_direct_gap_at": "zone-boundary point k = (1, 0, 0)", "band_gap_with_spin_orbit_eV": 2.86, "sizes_of_the_largest_moments_within_atomic_spheres_μB": {"O": 0.3}}, "ground_state": {"method": "r²SCAN+rVV10", "program": "dft", "energy_above_hull_meV_per_atom": 0, "band_gap_eV": 1.18, "band_gap_with_spin_orbit_eV": 1.18, "magnetic_order": "ferromagnetic", "kind_of_order_is_decided_in_this_method": false}, "notes_on_the_results": {"notes": ["Both edges belong to the majority spin.", "Spin–orbit coupling doesn't change the gap in r²SCAN+rVV10 on this structure, and so is taken not to change HSE06's.", "The remaining notes are on the crystal's structure and ground state.", "The magnetic order is undecided, since the lowest states are too close to rank with confidence."]}, "run_times": {"this_property": ["HSE06 single point with band energies (8 atoms, 60 k-points, bands at 8 k-points, spin-polarised): 27 s on 16 vCPUs (AMD EPYC)."]}}